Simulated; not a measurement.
{"formula": "Ba2Sr3CaMg2Si4O16", "space_group": "P3m1", "property": "Pockels effect", "method": {"name": "r²SCAN perturbation theory for χ⁽²⁾, the Raman tensors, the Born charges and the vibrations at Γ, in a clamped cell at 0 K and at low optical frequency", "program": "The DFT code, with our own scripts for combining those by Veithen, Gonze and Ghosez's formula", "known_error": "In our tests of χ⁽²⁾, from which the electrons' part follows, on 17 crystals with gaps over 1.5 eV in r²SCAN, a main entry was typically 15% from the one measured with infrared light and at worst 3 times it, in NaNO₂, and small entries were far rougher."}, "notes": ["The electrons' response keeps r²SCAN's own gap, which is about 5.7 eV on its k-mesh, though a mesh can miss the band edges. The electrons' part of r doesn't rest on the vibrations, and is given for its own best directions.", "But for a few atoms, the crystal's cell is nearly 2 copies of a smaller one. The smaller cell's bands and phonon branches are folded into this one's zone, so a gap may be direct, or a state or mode lie at Γ, only by that folding.", "The remaining notes are on the crystal's structure and ground state.", "The gap in r²SCAN is typically 20 to 30% too narrow, by our tests."], "values": {"largest_r_pm_per_V": null, "largest_n3r_pm_per_V": null, "largest_n3r_over_the_permittivity_along_the_field_pm_per_V": null, "largest_electrons_part_pm_per_V": 0.04, "refractive_indices_for_light_polarised": {"across c": 1.762, "along c": 1.803}}, "structure": {"cell": {"a": 5.48, "c": 13.924}, "sites": [["Ba", "1a", 0, 0, 0], ["Ba", "1a", 0, 0, 0.4973], ["Sr", "1b", "1/3", "2/3", 0.1703], ["Sr", "1b", "1/3", "2/3", 0.6682], ["Sr", "1c", "2/3", "1/3", 0.8289], ["Ca", "1c", "2/3", "1/3", 0.3314], ["Mg", "1a", 0, 0, 0.2506], ["Mg", "1a", 0, 0, 0.7471], ["Si", "1b", "1/3", "2/3", 0.3853], ["Si", "1b", "1/3", "2/3", 0.8843], ["Si", "1c", "2/3", "1/3", 0.1157], ["Si", "1c", "2/3", "1/3", 0.6093], ["O", "1b", "1/3", "2/3", 0.5], ["O", "1b", "1/3", "2/3", 0.9991], ["O", "1c", "2/3", "1/3", 0.0006], ["O", "1c", "2/3", "1/3", 0.4935], ["O", "3d", 0.175, 0.825, 0.3382], ["O", "3d", 0.1748, 0.8252, 0.8369], ["O", "3d", 0.8248, 0.1752, 0.163], ["O", "3d", 0.8248, 0.1752, 0.6573]], "relaxed_in": "r²SCAN", "starting_structure": "a calculated one from the Materials Project"}, "ground_state": {"method": "r²SCAN", "program": "dft", "energy_above_hull_meV_per_atom": 7, "magnetic_order": "none"}, "notes_on_the_results": {"notes": ["No r is given. A vibration at Γ is imaginary, at 136i cm⁻¹, so in r²SCAN the crystal would distort, unless zero-point motion or heat holds it. The ions' response is given only at a minimum. That vibration's kinetic energy is 100% O. Moving the atoms along the vibration at 136i cm⁻¹ would lower the space group to P3."]}, "run_times": {"this_property": ["r²SCAN DFPT Raman tensors and χ⁽²⁾ with their ground state (28 atoms, 18 k-points, 32-point k-mesh for the density and further k-points of its own for the field's response): 93 s on 16 vCPUs (Intel Xeon).", "r²SCAN DFPT Γ-point phonons, permittivity and Born charges with their ground state (28 atoms, 36 k-points, further k-points of its own for the field's response): 1.8 min on 16 vCPUs (Intel Xeon).", "Together these used 53 vCPU-minutes."]}}